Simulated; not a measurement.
{"material": "amorphous Hf₄₆Al₂₅Zr₁₇Si₁₂ oxide", "family": "amorphous high-κ oxides", "design": {"base": "Hf", "second": "Zr", "second_percent": 17, "third": "Si", "third_percent": 12, "fourth": "Al", "fourth_percent": 25, "nitrogen": 0}, "nominal_atomic_percent": {"Al": 8.7, "Hf": 16.0, "O": 65.22, "Si": 4.17, "Zr": 5.91}, "method": "One cell of this glass, which learned potentials quenched from the melt and DFT then relaxed. One cell's values scatter about the glass's. Springs kept the hot anions from pairing. So fast a quench leaves more disorder than a real glass has, and the composition may really crystallise or unmix. VASP then calculated the cells in r²SCAN+rVV10 at one k-point, without spin. A cell counts as relaxed if no force is over 0.15 eV/Å. A learned potential proposes how the ions follow a strain or a field, and directions in which it slides are pinned. That can leave one cell's modulus a fifth too high. The moduli are Voigt's averages, an upper bound. Neighbours are counted within 1.32 times the cation's usual distance to its three nearest anions, and their means are over the cations. The mean bond length averages each kind of bond's median. The formation energy is from the elements' crystals and molecules, whose runs had their own cutoff and k-meshes, with no correction. The electrons' responses are plain r²SCAN's. The spectrum is of independent electrons on a finer mesh, with the empty bands raised by HSE06's shift. Tauc's line is fitted where α is 30,000 to 200,000 per cm, and no gap is given where it ends well below the cells' lowest transitions. The index is at 633 nm, from ε∞ in a finite field, with that spectrum's dispersion.", "check_against_measurements": {"summary": "Against measurements on dense films and bulk glasses of oxides and oxynitrides, this method's mean error, and its root-mean-square error in a change, were: density 1% low and 5% (45 cases); Young's modulus 18% low and 21% (29 cases); index 1% high and 3% (34 cases); dielectric constant κ 3% low and 37% (76 cases); Tauc gap 13% low and 23% (31 cases, and 1 with no value). Over amorphous materials of all sorts, they were 1% high and 2% for 50 bond lengths, and 1% high and 13% for 53 coordination numbers. No formation energy or thermal conductivity was compared.", "properties": {"density": {"bar": "met", "least_change_taken_as_resolved": "12%"}, "Young's modulus": {"bar": "missed, with an error in a change of 21% (23% among films), against a bar of 11% and 64% for predicting no change", "least_change_taken_as_resolved": "26%"}, "refractive index": {"bar": "missed, with an error in a change of 4.1% among films, against a bar of 3.5% and 19% for predicting no change", "least_change_taken_as_resolved": "7%"}, "dielectric constant κ": {"bar": "missed, with an error in a change of 37% (45% among films), against a bar of 15% and 90% for predicting no change", "least_change_taken_as_resolved": "57%"}, "Tauc gap": {"bar": "missed, with an error in a change of 23%, against a bar of 9% and 39% for predicting no change", "least_change_taken_as_resolved": "26%"}, "mean bond length": {"bar": "missed, with an error in a change of 2.7% among films, against a bar of 2% and 22% for predicting no change", "least_change_taken_as_resolved": "4%"}, "mean coordination number": {"bar": "missed, with an error in a change of 13% (15% among films), against a bar of 10% and 69% for predicting no change", "least_change_taken_as_resolved": "17%"}}}, "atoms_in_the_cell": {"Al": 8, "Hf": 16, "O": 66, "Si": 5, "Zr": 6}, "density_g_per_cm3": 6.858, "youngs_modulus_gpa": 146.497, "mean_coordination": 5.8, "mean_bond_length_angstrom": 2.017, "formation_energy_ev_per_atom": -3.488, "static_dielectric_constant": 16.994, "refractive_index": 1.991, "tauc_gap_ev": 5.543, "bulk_modulus_gpa": 130.35, "shear_modulus_gpa": 55.8, "electronic_dielectric_constant": 3.863, "hse06_gap_between_levels_at_gamma_ev": 5.431, "failures": [], "structure_from_the_learned_potential": {"cubic_cell_side_angstrom": 10.571, "positions_angstrom": {"Al": [[8.754, 4.712, 6.355], [8.273, 1.663, 10.061], [0.66, 6.692, 8.623], [6.962, 6.015, 1.316], [6.587, 9.526, 4.956], [3.307, 1.868, 8.647], [9.144, 0.346, 4.681], [2.168, 7.315, 6.496]], "Hf": [[0.26, 3.174, 9.926], [5.791, 10.345, 9.901], [3.551, 10.38, 6.527], [5.312, 7.85, 7.587], [9.772, 8.108, 6.274], [0.138, 1.977, 2.175], [5.039, 3.196, 0.612], [6.416, 1.165, 6.98], [2.666, 0.321, 1.133], [9.379, 9.434, 1.558], [6.782, 6.7, 4.54], [6.968, 0.983, 2.248], [1.251, 9.163, 3.821], [0.871, 5.17, 5.093], [5.667, 4.591, 7.158], [3.604, 2.26, 3.967]], "O": [[6.553, 1.769, 0.371], [0.65, 5.066, 9.4], [2.097, 9.423, 10.455], [0.526, 10.385, 2.26], [1.2, 6.57, 0.855], [8.939, 7.506, 0.848], [8.588, 3.503, 10.016], [6.542, 6.58, 6.644], [6.648, 8.664, 8.937], [3.517, 4.197, 3.37], [4.015, 3.474, 7.736], [9.69, 6.102, 5.803], [2.879, 5.805, 5.431], [10.129, 3.639, 6.256], [7.615, 0.407, 5.512], [1.146, 1.572, 0.424], [5.69, 4.826, 1.448], [2.219, 1.652, 2.738], [4.689, 10.097, 1.019], [7.776, 4.746, 4.835], [8.233, 5.268, 2.32], [9.046, 1.289, 1.127], [9.928, 9.535, 10.126], [7.928, 8.249, 5.111], [4.281, 8.893, 9.164], [3.76, 1.655, 10.409], [7.839, 2.666, 3.097], [6.039, 3.915, 9.336], [10.304, 7.99, 2.854], [5.299, 5.162, 5.032], [1.445, 5.815, 7.209], [1.398, 5.694, 3.181], [2.924, 9.318, 2.663], [10.024, 4.309, 3.675], [0.942, 8.328, 7.535], [4.516, 1.377, 5.551], [3.853, 7.468, 0.77], [7.355, 9.89, 0.715], [5.678, 9.712, 6.533], [8.472, 10.404, 3.135], [9.514, 6.942, 8.342], [6.644, 3.001, 6.505], [0.11, 1.106, 6.677], [5.4, 8.12, 4.579], [3.34, 4.451, 0.113], [3.938, 6.663, 3.153], [0.148, 3.797, 1.287], [2.347, 7.037, 9.24], [7.838, 4.791, 7.828], [1.885, 2.958, 8.76], [1.083, 7.527, 5.113], [2.312, 10.393, 5.042], [9.157, 9.435, 7.679], [10.216, 1.725, 4.292], [10.236, 9.644, 5.071], [5.917, 10.204, 3.407], [1.739, 3.074, 5.208], [9.84, 1.547, 9.123], [4.457, 6.039, 8.097], [2.312, 0.456, 7.983], [5.02, 2.109, 2.475], [4.784, 0.857, 8.207], [7.424, 6.003, 10.155], [6.523, 7.269, 2.465], [3.561, 8.317, 6.625], [7.304, 0.847, 8.763]], "Si": [[0.358, 2.314, 5.688], [7.536, 4.566, 9.407], [3.923, 5.491, 4.272], [8.42, 4.101, 3.472], [3.101, 8.217, 10.069]], "Zr": [[0.226, 10.488, 8.372], [2.76, 4.852, 8.699], [8.522, 8.173, 9.488], [2.833, 5.795, 1.593], [10.286, 6.114, 2.036], [4.838, 8.588, 2.544]]}}, "structure_relaxed_by_dft": {"cubic_cell_side_angstrom": 10.525, "positions_angstrom": {"Al": [[8.503, 4.468, 6.279], [8.229, 1.67, 10.004], [0.625, 6.669, 8.616], [6.857, 5.948, 1.345], [6.565, 9.51, 4.951], [3.289, 1.872, 8.582], [9.121, 0.308, 4.663], [2.142, 7.268, 6.49]], "Hf": [[0.253, 3.141, 9.856], [5.721, 10.339, 9.825], [3.572, 10.394, 6.477], [5.27, 7.874, 7.53], [9.696, 7.997, 6.268], [0.14, 1.996, 2.166], [4.984, 3.135, 0.65], [6.413, 1.28, 6.897], [2.652, 0.323, 1.137], [9.389, 9.394, 1.535], [6.777, 6.686, 4.592], [6.93, 0.921, 2.213], [1.24, 9.125, 3.818], [0.78, 5.144, 5.096], [5.661, 4.623, 7.222], [3.511, 2.15, 4.017]], "O": [[6.521, 1.76, 0.362], [0.636, 5.053, 9.393], [2.087, 9.344, 10.465], [0.565, 10.354, 2.271], [1.32, 6.53, 0.864], [9.027, 7.474, 0.794], [8.554, 3.516, 10.008], [6.548, 6.6, 6.666], [6.584, 8.666, 8.877], [3.517, 4.118, 3.457], [4.051, 3.449, 7.714], [9.498, 5.992, 5.771], [2.823, 5.78, 5.458], [10.026, 3.58, 6.191], [7.589, 0.449, 5.478], [1.126, 1.528, 0.361], [5.532, 4.823, 1.499], [2.179, 1.736, 2.634], [4.695, 10.051, 1.033], [7.681, 4.755, 4.638], [8.242, 5.139, 2.103], [9.016, 1.268, 1.099], [9.905, 9.531, 10.066], [7.906, 8.265, 5.113], [4.226, 8.867, 9.114], [3.762, 1.608, 10.323], [7.783, 2.608, 3.043], [6.02, 3.916, 9.343], [10.341, 7.968, 2.822], [5.265, 5.149, 5.15], [1.356, 5.782, 7.188], [1.399, 5.639, 3.185], [2.933, 9.257, 2.692], [9.969, 4.229, 3.615], [0.923, 8.298, 7.525], [4.637, 1.485, 5.588], [3.885, 7.396, 0.778], [7.341, 9.822, 0.684], [5.667, 9.723, 6.514], [8.449, 10.316, 3.119], [9.45, 6.934, 8.314], [6.963, 3.136, 6.493], [0.094, 1.061, 6.63], [5.374, 8.095, 4.609], [3.303, 4.366, 0.103], [3.969, 6.59, 3.209], [0.203, 3.792, 1.253], [2.344, 6.995, 9.175], [7.821, 4.893, 7.861], [1.864, 2.955, 8.65], [1.024, 7.464, 5.118], [2.446, 0.124, 4.876], [9.082, 9.387, 7.646], [10.172, 1.684, 4.248], [10.233, 9.587, 5.084], [5.885, 10.148, 3.414], [1.723, 3.045, 5.201], [9.761, 1.562, 9.03], [4.422, 6.043, 8.039], [2.304, 0.46, 7.917], [4.933, 2.035, 2.458], [4.763, 0.87, 8.126], [7.314, 6.037, 10.155], [6.561, 7.208, 2.518], [3.495, 8.347, 6.549], [7.241, 0.882, 8.702]], "Si": [[0.34, 2.273, 5.651], [7.514, 4.601, 9.413], [3.902, 5.424, 4.344], [8.37, 4.061, 3.335], [3.092, 8.147, 10.054]], "Zr": [[0.216, 10.421, 8.333], [2.725, 4.838, 8.66], [8.454, 8.189, 9.439], [2.903, 5.689, 1.653], [10.297, 6.067, 1.942], [4.826, 8.524, 2.559]]}}, "run_times": ["melt and quench on the learned potential PET-MAD-S 1.6 (with VASP's single points, to correct its pressure), 6 runs (98 to 103 atoms): 3,872 to 7,286 s each on 4 vCPUs (AMD EPYC, Intel Xeon).", "r²SCAN+rVV10 relaxation in VASP, 6 runs (98 to 103 atoms): 257 to 1,205 s each on 16 vCPUs (AMD EPYC, Intel Xeon).", "r²SCAN response to a field in VASP, 4 runs (98 to 103 atoms): 823 to 3,344 s each on 16 vCPUs (AMD EPYC, Intel Xeon).", "r²SCAN+rVV10 force constants in VASP, 4 runs (98 to 103 atoms): 461 to 720 s each on 16 vCPUs (AMD EPYC).", "r²SCAN+rVV10 elastic constants in VASP, 6 runs (98 to 103 atoms): 786 to 987 s each on 16 vCPUs (AMD EPYC, Intel Xeon).", "HSE06 levels in VASP, 4 runs (98 to 103 atoms): 192 to 274 s each on 16 vCPUs (AMD EPYC, Intel Xeon).", "r²SCAN optical spectrum in VASP, 4 runs (98 to 103 atoms): 410 to 1,017 s each on 16 vCPUs (AMD EPYC, Intel Xeon)."]}